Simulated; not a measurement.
{"formula": "PdIrSbO6", "space_group": "P-31c", "property": "Mössbauer parameters", "of": {"nucleus": "193Ir"}, "method": {"name": "r²SCAN", "program": "dft", "known_error": "These runs use the DFT code's usual PAW data, as the ground state did."}, "notes": ["The hyperfine field rests on the calculated magnetic order, leaves out its orbital and dipolar parts, which can be as large, and isn't given as a value. It has hardly been tested at this nucleus, and may be several times off.", "Spin–orbit coupling is left out, which can move the gradients at and beside Ir and Sb. In our tests it moved some heavy elements' by next to nothing, and Bi's in Bi₂Se₃ by over half.", "The gradients are those of the magnetic state, whose order, uneven filling of the orbitals or slight distortion can give a site a gradient or an asymmetry that the structure's symmetry forbids.", "The gradient at Ir depends on how its open d shell is filled, which spin–orbit coupling, left out here, can change. In our tests on four salts of Fe with nearly degenerate d orbitals, the splittings were mostly 1.6 to 3 times too large.", "The remaining notes are on the crystal's structure and ground state.", "Without a U, r²SCAN can turn an insulating oxide or halide with moments into a metal.", "The magnetic orders were compared without spin–orbit coupling, which is strong on Ir, and can change which is lowest.", "r²SCAN can give a metal moments that are too large, or that the real one lacks, and can choose the wrong order."], "structure": {"cell": {"a": 5.204, "c": 8.881}, "sites": [["Pd", "2b", 0, 0, 0], ["Ir", "2c", "1/3", "2/3", 0.25], ["Sb", "2d", "2/3", "1/3", 0.25], ["O", "12i", 0.0051, 0.3593, 0.1306]], "relaxed_in": "r²SCAN", "starting_structure": "a calculated one from the Alexandria database"}, "values": {"sites": {"Ir": {"isomer_shift_mm_per_s": -0.34, "quadrupole_splitting_mm_per_s": 0.51, "Vzz_1e21_V_per_m2": 3.31, "asymmetry": 0, "Vzz_axis": "along c", "contact_hyperfine_field_T": null}}}, "ground_state": {"method": "r²SCAN", "program": "dft", "energy_above_hull_meV_per_atom": 98, "magnetic_order": "ferrimagnetic"}, "notes_on_the_results": {"notes": ["The parameters are for atoms at rest. Velocities are for the γ ray of 73 keV. The splitting has the sign of eQVzz, for the ground level's tabulated quadrupole moment Q of +751 mb (Stone, IAEA, INDC(NDS)-0833, 2021).", "At Ir, a coarser mesh of k-points changes the quadrupole splitting by 0.04 mm/s.", "At Ir the calculation gives a contact hyperfine field of size 41.8 T.", "By Löwdin's projections in the DFT code, Ir's d orbitals hold 6.86 electrons, and dxy + dx²−y² − (dxz + dyz)/2 − dz² is −0.05, with z along the axis of Vzz. These counts move charge from anions to cations, so they compare only between sites with like neighbours, and to about 0.03 electron. A positive imbalance makes Vzz more positive, but uneven p orbitals, which aren't counted, often outweigh it.", "The isomer shift is against Ir metal, from the density at the nucleus by a straight line that is fitted to the measured shifts of 7 sites. So few sites make the known error itself unsure, and five of them are complex ions, which we calculated in salts of our own choice."]}, "run_times": {"this_property": ["r²SCAN single point with electric field gradients (18 atoms, 1,008 k-points, spin-polarised): 46 s on 16 vCPUs (Intel Xeon).", "r²SCAN single point with electric field gradients on a coarser k-mesh as a check (18 atoms, 600 k-points, spin-polarised): 3.1 min on 4 vCPUs (Intel Xeon).", "r²SCAN single point (18 atoms, 600 k-points, spin-polarised): 23 s on 16 vCPUs (AMD EPYC).", "Together these used 31 vCPU-minutes."]}}